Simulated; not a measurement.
{"formula": "ZrCuAu", "space_group": "P-6m2", "property": "Bader charges", "method": {"name": "r²SCAN, with Bader's analysis of the density", "program": "our DFT code", "known_error": "In our tests on over 100 crystals, our DFT code's and VASP's mean charges of an element differed by 0.01 e in the median, and by about 0.3 e at most, in perchlorates, where our DFT code's match a calculation with all the electrons."}, "notes": ["A Bader charge is not an oxidation state: in a salt it's usually smaller, and in an alloy it also counts how the atoms share the space.", "Our own script averages the atoms' charges, and gives any maximum of the density on a bond between two like atoms of a non-metal or metalloid to those atoms.", "Electrons between the atoms, as in an electride, count as an atom's unless the density has a maximum there.", "The values leave out spin–orbit coupling."], "values": {"mean_charges_e": {"Zr": 1.48, "Cu": -0.31, "Au": -1.18}, "mean_basin_volumes_Å3": {"Zr": 14.3, "Cu": 14.8, "Au": 21.7}}, "structure": {"cell": {"a": 4.481, "c": 2.919}, "sites": [["Zr", "1a", 0, 0, 0], ["Cu", "1d", "1/3", "2/3", 0.5], ["Au", "1f", "2/3", "1/3", 0.5]], "relaxed_in": "r²SCAN", "starting_structure": "a calculated one from the Alexandria database"}, "ground_state": {"method": "r²SCAN", "program": "our DFT code", "energy_above_hull_meV_per_atom": 55, "magnetic_order": "none"}, "run_times": {"this_property": ["Our DFT code, r²SCAN single point with Bader charges (3 atoms, 5,175 k-points): 18 s on 4 vCPUs (AMD EPYC)."]}}